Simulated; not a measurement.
{"formula": "Cd4Te3S", "space_group": "Pmn2_1", "property": "point defect", "of": {"defect": "interstitial H"}, "method": {"name": "r²SCAN+rVV10 supercell at one k-point, searched from several starting structures in PBEsol, corrected for its size, and set against HSE06's band edges", "program": "VASP 6.6.1, with our DFT code for the band edges and the permittivity, and pydefect 0.10.1 for the correction", "known_error": "Hydrogen's levels were 0.07 eV from measured ones on average in eight semiconductors; formation energies were 0.5 eV off for Schottky and Frenkel pairs, nearly all in halides, and a like calculation of neutral oxygen vacancies was 0.8 eV off."}, "notes": ["Charges from +1 to −1 were calculated, in a supercell of 48 atoms whose images lie 10.7 Å apart. There, at one mean-value k-point, away from Γ, VASP relaxed eleven defect structures with PBEsol, and then, with r²SCAN+rVV10, the best at each charge that the defect held. A relaxation stops, often at its first step in the second functional, once it is predicted to gain under 4 meV more in the first or 8 meV in the second, and that gain is counted. One that runs out of steps may have up to 50 meV left. The size correction (after Kumagai and Oba) uses a static permittivity of 9.9 to 10.5 by axis.", "H₂ is taken as no richer than at 1000 K and 1 bar, and all else is at 0 K. Steam and hydrogen's other gaseous compounds are counted only as solids at 0 K, so in a crystal that hydrogen reduces easily the true formation energy is higher.", "Only its likeliest places were calculated, so a lower one may have been missed. Only the nearest neighbours are listed, so longer bonds may be left out.", "The remaining notes are on the crystal's structure and ground state.", "The gap in r²SCAN+rVV10 is typically 20 to 30% too narrow, by our tests.", "With spin–orbit coupling a gap in r²SCAN+rVV10 is usually too narrow, so it needn't be nearer the real one than the gap without."], "caution": "The crystal's structure or ground state is in some doubt; see the notes after the results.", "values": {"host_band_gap_eV": 1.64, "stable_charges": [1, -1], "transition_levels": [{"charges": "+1/-1", "above_valence_band_eV": 1.28, "below_conduction_band_eV": 0.36}], "formation_energy_with_fermi_level_at_valence_band_top_eV": {"+1": 0.74, "-1": 3.31}, "formation_energy_with_fermi_level_in_mid_gap_eV": 1.56, "growth_for_these_energies": {"favours_the_defect": "most", "chemical_potentials_from_elements_at_0_K_eV": {"H": -0.71}, "in_equilibrium_with": ["H₂ gas at 1000 K and 1 bar"]}}, "structure": {"cell": {"a": 8.967, "b": 7.758, "c": 7.35}, "sites": [["Cd", "2a", 0, 0.1373, 0], ["Cd", "2a", 0, 0.8262, 0.4629], ["Cd", "4b", 0.2339, 0.6756, 0.0019], ["Te", "2a", 0, 0.1593, 0.6167], ["Te", "4b", 0.248, 0.3298, 0.1184], ["S", "2a", 0, 0.8284, 0.1166]], "relaxed_in": "r²SCAN+rVV10", "starting_structure": "a calculated one from the Alexandria database"}, "ground_state": {"method": "r²SCAN+rVV10", "program": "our DFT code", "energy_above_hull_meV_per_atom": 14, "magnetic_order": "none"}, "notes_on_the_results": {"notes": ["Aligned by the mean electrostatic potential, HSE06's valence-band top lies 0.24 eV below r²SCAN+rVV10's, and its conduction-band bottom 0.19 eV above r²SCAN+rVV10's, whose gap is 1.21 eV with the supercell's settings. These values leave out spin–orbit coupling, which narrows the ground state's gap by 0.19 eV. Unless it is said below, a deep level stays put while those edges move, so its depth changes by that edge's shift.", "The level (+1/−1) takes more than one electron at once (negative U), and there the charge 0 lies 0.34 eV higher by a hydrogen-like estimate.", "At a charge of +1, it has 1 S at 1.35 Å, and one Cd atom has moved 1.0 Å away from it. At a charge of −1, it has 2 Cd at 1.94 Å.", "The remaining notes are on the crystal's structure and ground state.", "The ground state's band edges weren't searched for again with spin–orbit coupling, so its gap with that may be too wide."]}, "run_times": {"this_property": ["Our DFT code, r²SCAN single point, 2 runs (16 atoms): 22 s (3×3×3 k-mesh) and 55 s (96 k-points) on 4 vCPUs (AMD EPYC).", "Our DFT code, r²SCAN single point with band energies (16 atoms, 3×3×3 k-mesh, bands at 57 k-points): 32 s on 16 vCPUs (AMD EPYC).", "Our DFT code, r²SCAN single point with band energies (16 atoms, 3×3×3 k-mesh, bands at 4 k-points): 27 s on 4 vCPUs (AMD EPYC).", "Our DFT code, HSE06 single point (16 atoms, 36 k-points): 2.6 min on 32 vCPUs (AMD EPYC).", "Our DFT code, r²SCAN single point with band energies (16 atoms, 54 k-points, bands at 4 k-points): 31 s on 4 vCPUs (AMD EPYC).", "Our DFT code, r²SCAN DFPT Γ-point phonons, permittivity and Born charges with their ground state (16 atoms, 54 k-points, 250-point k-mesh for the density and further k-points of its own for the field's response): 7.2 min on 16 vCPUs (AMD EPYC).", "pydefect, finite-size charge corrections, 15 runs: 2 to 3 s each on 4 vCPUs (Intel Xeon), summing to 31 s.", "Its runs, timed or not, include those on the perfect crystal, and any on an element, but not those behind its hull of competing phases."]}}